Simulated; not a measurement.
{"material": "amorphous SrO on GaN", "family": "amorphous insulators on GaN and silicon carbide", "design": {"channel": "GaN", "host": "Sr", "guest": null, "share": 0.2, "nitrogen": 0}, "what": "one periodic stack of partly crystallised SrO and GaN(0001), with two interfaces", "formula": "Ga120Sr53H18N120O62", "method": "Quenched from the melt with the learned potential PET-MAD, and partly relaxed in r²SCAN with the channel's inner planes held. The barriers use this stack's line-up, HSE06 edges for the channel, and dielectric-dependent PBE0 edges for the vibrating glass. The channel is two mirrored halves, whose backs are capped with hydrogen and face each other across a gap.", "check_against_measurements": {"summary": "Barriers for holes were compared with 18 photoemission values from three groups, mostly of simple oxides on GaN. A change of insulator within one group's values was 0.63 eV off, against 1.03 eV for predicting no change, but among the metal oxides alone it was hardly better than predicting no change. Barriers for electrons failed the same check (1.6 eV off, no better than no change), and oxynitrides, the interface's own dipole and the other properties are unchecked.", "properties": {"barrier for holes": {"bar": "missed, with an error in a change of 0.63 eV, where 0.5 was allowed and predicting no change gives 1.03", "least_change_taken_as_resolved": "0.65 eV"}}, "failed": {"barrier for electrons": "an error in a change of 1.63 eV, against a bar of 0.50 and 1.60 for predicting no change"}}, "known_limit": "Against 12 measured cases on GaN and SiC, ten of this method's conduction edges were within about 0.8 eV, as often high as low. MgO's was about 3 eV too low, and that of an oxide of Al and Ti 1.5 eV too high. So a change in the barrier for electrons between insulators was no better than predicting none.", "caveats": ["By our own rule, a cell is partly crystallised if its cations' strongest Bragg peak is over half a perfect crystal's. Glassy ones have 0.15 to 0.4 of it, and some lie between.", "The hybrid's gaps of these glasses can miss those of real films by about 2 eV either way. Silica's is 9.9 eV against a measured 8.9 (Afanas'ev and Stesmans, 2000), and MgO's barriers on GaN are 2.3 eV for holes and 0.1 for electrons, against a measured 1.2 and 2.8 (Supardan and colleagues, 2019)."], "quench_ps": 13.8, "partly_crystallised": true, "strongest_bragg_peak_of_the_cations": 0.653, "barriers_ev": {"electrons": 0.723, "holes": 0.248}, "r2scan_gap_at_one_k_point_ev": 1.695, "largest_force_left_ev_angstrom": 0.097, "structure_from_learned_potential": {"lattice_angstrom": [[9.567, 5.524, 0.0], [-9.567, 5.524, 0.0], [0.0, 0.0, 53.245]], "sites_fractional": [["Ga", 0.9985, 0.4986, 0.5186], ["Ga", 0.1549, 0.8184, 0.5284], ["Ga", 0.0114, 0.0031, 0.5284], ["Ga", 0.159, 0.3421, 0.5288], ["Ga", 0.3477, 0.6706, 0.5291], ["Ga", 0.3323, 0.1673, 0.5198], ["Ga", 0.4882, 0.4836, 0.5297], ["Ga", 0.6632, 0.831, 0.5212], ["Ga", 0.4933, 0.0087, 0.5285], ["Ga", 0.6789, 0.3369, 0.5293], ["Ga", 0.8236, 0.6723, 0.5292], ["Ga", 0.822, 0.1534, 0.5294], ["N", 0.1744, 0.6629, 0.5147], ["N", 0.3196, 0.9914, 0.5146], ["N", 0.1677, 0.1771, 0.5147], ["N", 0.3315, 0.4984, 0.5157], ["N", 0.5015, 0.8445, 0.5147], ["N", 0.5077, 0.3299, 0.5147], ["N", 0.6516, 0.6566, 0.5149], ["N", 0.8381, 0.9958, 0.5153], ["N", 0.665, 0.1661, 0.5155], ["N", 0.8344, 0.5098, 0.5148], ["N", 0.9959, 0.8306, 0.5155], ["N", 0.9862, 0.3232, 0.5143], ["Ga", 0.1704, 0.6687, 0.4777], ["Ga", 0.3318, 0.9972, 0.4777], ["Ga", 0.1647, 0.1681, 0.4777], ["Ga", 0.3335, 0.5, 0.4791], ["Ga", 0.4987, 0.8348, 0.4778], ["Ga", 0.5032, 0.3353, 0.4779], ["Ga", 0.6648, 0.6637, 0.478], ["Ga", 0.8355, 0.0011, 0.4781], ["Ga", 0.6668, 0.1668, 0.479], ["Ga", 0.8307, 0.5012, 0.4777], ["Ga", 0.9993, 0.8327, 0.4789], ["Ga", 0.9984, 0.3295, 0.4775], ["N", 0.0, 0.5, 0.4662], ["N", 0.1667, 0.8333, 0.4662], ["N", 0.0, 0.0, 0.4662], ["N", 0.1667, 0.3333, 0.4662], ["N", 0.3333, 0.6667, 0.4662], ["N", 0.3333, 0.1667, 0.4662], ["N", 0.5, 0.5, 0.4662], ["N", 0.6667, 0.8333, 0.4662], ["N", 0.5, 0.0, 0.4662], ["N", 0.6667, 0.3333, 0.4662], ["N", 0.8333, 0.6667, 0.4662], ["N", 0.8333, 0.1667, 0.4662], ["Ga", 0.0, 0.5, 0.4294], ["Ga", 0.1667, 0.8333, 0.4294], ["Ga", 0.0, 0.0, 0.4294], ["Ga", 0.1667, 0.3333, 0.4294], ["Ga", 0.3333, 0.6667, 0.4294], ["Ga", 0.3333, 0.1667, 0.4294], ["Ga", 0.5, 0.5, 0.4294], ["Ga", 0.6667, 0.8333, 0.4294], ["Ga", 0.5, 0.0, 0.4294], ["Ga", 0.6667, 0.3333, 0.4294], ["Ga", 0.8333, 0.6667, 0.4294], ["Ga", 0.8333, 0.1667, 0.4294], ["N", 0.1667, 0.6667, 0.4174], ["N", 0.3333, 1.0, 0.4174], ["N", 0.1667, 0.1667, 0.4174], ["N", 0.3333, 0.5, 0.4174], ["N", 0.5, 0.8333, 0.4174], ["N", 0.5, 0.3333, 0.4174], ["N", 0.6667, 0.6667, 0.4174], ["N", 0.8333, 1.0, 0.4174], ["N", 0.6667, 0.1667, 0.4174], ["N", 0.8333, 0.5, 0.4174], ["N", 0.0, 0.8333, 0.4174], ["N", 1.0, 0.3333, 0.4174], ["Ga", 0.1667, 0.6667, 0.3806], ["Ga", 0.3333, 1.0, 0.3806], ["Ga", 0.1667, 0.1667, 0.3806], ["Ga", 0.3333, 0.5, 0.3806], ["Ga", 0.5, 0.8333, 0.3806], ["Ga", 0.5, 0.3333, 0.3806], ["Ga", 0.6667, 0.6667, 0.3806], ["Ga", 0.8333, 1.0, 0.3806], ["Ga", 0.6667, 0.1667, 0.3806], ["Ga", 0.8333, 0.5, 0.3806], ["Ga", 0.0, 0.8333, 0.3806], ["Ga", 1.0, 0.3333, 0.3806], ["N", 0.0, 0.5, 0.3686], ["N", 0.1667, 0.8333, 0.3686], ["N", 0.0, 0.0, 0.3686], ["N", 0.1667, 0.3333, 0.3686], ["N", 0.3333, 0.6667, 0.3686], ["N", 0.3333, 0.1667, 0.3686], ["N", 0.5, 0.5, 0.3686], ["N", 0.6667, 0.8333, 0.3686], ["N", 0.5, 0.0, 0.3686], ["N", 0.6667, 0.3333, 0.3686], ["N", 0.8333, 0.6667, 0.3686], ["N", 0.8333, 0.1667, 0.3686], ["Ga", 0.0, 0.5, 0.3318], ["Ga", 0.1667, 0.8333, 0.3318], ["Ga", 0.0, 0.0, 0.3318], ["Ga", 0.1667, 0.3333, 0.3318], ["Ga", 0.3333, 0.6667, 0.3318], ["Ga", 0.3333, 0.1667, 0.3318], ["Ga", 0.5, 0.5, 0.3318], ["Ga", 0.6667, 0.8333, 0.3318], ["Ga", 0.5, 0.0, 0.3318], ["Ga", 0.6667, 0.3333, 0.3318], ["Ga", 0.8333, 0.6667, 0.3318], ["Ga", 0.8333, 0.1667, 0.3318], ["N", 0.1667, 0.6667, 0.3198], ["N", 0.3333, 1.0, 0.3198], ["N", 0.1667, 0.1667, 0.3198], ["N", 0.3333, 0.5, 0.3198], ["N", 0.5, 0.8333, 0.3198], ["N", 0.5, 0.3333, 0.3198], ["N", 0.6667, 0.6667, 0.3198], ["N", 0.8333, 1.0, 0.3198], ["N", 0.6667, 0.1667, 0.3198], ["N", 0.8333, 0.5, 0.3198], ["N", 0.0, 0.8333, 0.3198], ["N", 1.0, 0.3333, 0.3198], ["H", 0.3333, 1.0, 0.3007], ["H", 0.1667, 0.1667, 0.3007], ["H", 0.3333, 0.5, 0.3007], ["H", 0.5, 0.8333, 0.3007], ["H", 0.6667, 0.6667, 0.3007], ["H", 0.6667, 0.1667, 0.3007], ["H", 0.8333, 0.5, 0.3007], ["H", 0.0, 0.8333, 0.3007], ["H", 1.0, 0.3333, 0.3007], ["Ga", 0.0188, 0.5077, 0.9957], ["Ga", 0.1677, 0.8387, 0.9972], ["Ga", 0.0037, 0.0126, 0.9993], ["Ga", 0.171, 0.3337, 0.0104], ["Ga", 0.3472, 0.6652, 0.9971], ["Ga", 0.3355, 0.1854, 0.0004], ["Ga", 0.4764, 0.4722, 0.0019], ["Ga", 0.6737, 0.8309, 0.9965], ["Ga", 0.5002, 0.9996, 0.9976], ["Ga", 0.6678, 0.3381, 0.9984], ["Ga", 0.8332, 0.6647, 0.0059], ["Ga", 0.8359, 0.1708, 0.9981], ["N", 0.1791, 0.6747, 0.0099], ["N", 0.3336, 0.009, 0.0097], ["N", 0.1678, 0.1655, 0.0153], ["N", 0.3344, 0.5035, 0.0149], ["N", 0.5086, 0.8354, 0.0105], ["N", 0.5075, 0.3306, 0.0149], ["N", 0.6565, 0.6529, 0.01], ["N", 0.8324, 0.0014, 0.0113], ["N", 0.6681, 0.1699, 0.0104], ["N", 0.845, 0.5015, 0.0104], ["N", 0.9981, 0.8375, 0.0113], ["N", 0.0031, 0.3371, 0.012], ["Ga", 0.1688, 0.6677, 0.047], ["Ga", 0.334, 0.0012, 0.0474], ["Ga", 0.167, 0.1637, 0.051], ["Ga", 0.336, 0.5038, 0.0509], ["Ga", 0.5013, 0.8338, 0.0474], ["Ga", 0.5012, 0.3323, 0.0501], ["Ga", 0.6639, 0.6658, 0.0486], ["Ga", 0.8326, 0.0002, 0.0479], ["Ga", 0.6659, 0.1662, 0.0475], ["Ga", 0.8347, 0.4976, 0.0484], ["Ga", 0.0024, 0.836, 0.0488], ["Ga", 0.9966, 0.3337, 0.0492], ["N", 0.0, 0.5, 0.0608], ["N", 0.1667, 0.8333, 0.0608], ["N", 0.0, 0.0, 0.0608], ["N", 0.1667, 0.3333, 0.0608], ["N", 0.3333, 0.6667, 0.0608], ["N", 0.3333, 0.1667, 0.0608], ["N", 0.5, 0.5, 0.0608], ["N", 0.6667, 0.8333, 0.0608], ["N", 0.5, 0.0, 0.0608], ["N", 0.6667, 0.3333, 0.0608], ["N", 0.8333, 0.6667, 0.0608], ["N", 0.8333, 0.1667, 0.0608], ["Ga", 0.0, 0.5, 0.0976], ["Ga", 0.1667, 0.8333, 0.0976], ["Ga", 0.0, 0.0, 0.0976], ["Ga", 0.1667, 0.3333, 0.0976], ["Ga", 0.3333, 0.6667, 0.0976], ["Ga", 0.3333, 0.1667, 0.0976], ["Ga", 0.5, 0.5, 0.0976], ["Ga", 0.6667, 0.8333, 0.0976], ["Ga", 0.5, 0.0, 0.0976], ["Ga", 0.6667, 0.3333, 0.0976], ["Ga", 0.8333, 0.6667, 0.0976], ["Ga", 0.8333, 0.1667, 0.0976], ["N", 0.1667, 0.6667, 0.1096], ["N", 0.3333, 1.0, 0.1096], ["N", 0.1667, 0.1667, 0.1096], ["N", 0.3333, 0.5, 0.1096], ["N", 0.5, 0.8333, 0.1096], ["N", 0.5, 0.3333, 0.1096], ["N", 0.6667, 0.6667, 0.1096], ["N", 0.8333, 1.0, 0.1096], ["N", 0.6667, 0.1667, 0.1096], ["N", 0.8333, 0.5, 0.1096], ["N", 0.0, 0.8333, 0.1096], ["N", 1.0, 0.3333, 0.1096], ["Ga", 0.1667, 0.6667, 0.1463], ["Ga", 0.3333, 1.0, 0.1463], ["Ga", 0.1667, 0.1667, 0.1463], ["Ga", 0.3333, 0.5, 0.1463], ["Ga", 0.5, 0.8333, 0.1463], ["Ga", 0.5, 0.3333, 0.1463], ["Ga", 0.6667, 0.6667, 0.1463], ["Ga", 0.8333, 1.0, 0.1463], ["Ga", 0.6667, 0.1667, 0.1463], ["Ga", 0.8333, 0.5, 0.1463], ["Ga", 0.0, 0.8333, 0.1463], ["Ga", 1.0, 0.3333, 0.1463], ["N", 0.0, 0.5, 0.1584], ["N", 0.1667, 0.8333, 0.1584], ["N", 0.0, 0.0, 0.1584], ["N", 0.1667, 0.3333, 0.1584], ["N", 0.3333, 0.6667, 0.1584], ["N", 0.3333, 0.1667, 0.1584], ["N", 0.5, 0.5, 0.1584], ["N", 0.6667, 0.8333, 0.1584], ["N", 0.5, 0.0, 0.1584], ["N", 0.6667, 0.3333, 0.1584], ["N", 0.8333, 0.6667, 0.1584], ["N", 0.8333, 0.1667, 0.1584], ["Ga", 0.0, 0.5, 0.1951], ["Ga", 0.1667, 0.8333, 0.1951], ["Ga", 0.0, 0.0, 0.1951], ["Ga", 0.1667, 0.3333, 0.1951], ["Ga", 0.3333, 0.6667, 0.1951], ["Ga", 0.3333, 0.1667, 0.1951], ["Ga", 0.5, 0.5, 0.1951], ["Ga", 0.6667, 0.8333, 0.1951], ["Ga", 0.5, 0.0, 0.1951], ["Ga", 0.6667, 0.3333, 0.1951], ["Ga", 0.8333, 0.6667, 0.1951], ["Ga", 0.8333, 0.1667, 0.1951], ["N", 0.1667, 0.6667, 0.2071], ["N", 0.3333, 1.0, 0.2071], ["N", 0.1667, 0.1667, 0.2071], ["N", 0.3333, 0.5, 0.2071], ["N", 0.5, 0.8333, 0.2071], ["N", 0.5, 0.3333, 0.2071], ["N", 0.6667, 0.6667, 0.2071], ["N", 0.8333, 1.0, 0.2071], ["N", 0.6667, 0.1667, 0.2071], ["N", 0.8333, 0.5, 0.2071], ["N", 0.0, 0.8333, 0.2071], ["N", 1.0, 0.3333, 0.2071], ["H", 0.3333, 1.0, 0.2263], ["H", 0.1667, 0.1667, 0.2263], ["H", 0.3333, 0.5, 0.2263], ["H", 0.5, 0.8333, 0.2263], ["H", 0.6667, 0.6667, 0.2263], ["H", 0.6667, 0.1667, 0.2263], ["H", 0.8333, 0.5, 0.2263], ["H", 0.0, 0.8333, 0.2263], ["H", 1.0, 0.3333, 0.2263], ["Sr", 0.7648, 0.3891, 0.6533], ["Sr", 0.5713, 0.1349, 0.8789], ["Sr", 0.7971, 0.2268, 0.7135], ["O", 0.872, 0.9385, 0.6143], ["Sr", 0.8301, 0.4119, 0.9382], ["O", 0.3883, 0.6834, 0.8342], ["Sr", 0.8011, 0.5597, 0.7132], ["Sr", 0.7537, 0.0312, 0.655], ["O", 0.4216, 0.7042, 0.561], ["O", 0.2811, 0.7979, 0.6673], ["O", 0.5564, 0.9419, 0.6171], ["O", 0.6155, 0.4663, 0.676], ["Sr", 0.2318, 0.0214, 0.884], ["O", 0.7104, 0.6425, 0.8512], ["Sr", 0.822, 0.7261, 0.7716], ["O", 0.0073, 0.6762, 0.7879], ["O", 0.3116, 0.9813, 0.7227], ["Sr", 0.5345, 0.9149, 0.8137], ["Sr", 0.4669, 0.1627, 0.9392], ["O", 0.2223, 0.2545, 0.6102], ["O", 0.678, 0.3444, 0.8531], ["O", 0.9842, 0.148, 0.7319], ["Sr", 0.2064, 0.8937, 0.8089], ["Sr", 0.833, 0.0967, 0.7742], ["O", 0.9832, 0.8264, 0.7327], ["O", 0.3171, 0.3116, 0.724], ["Sr", 0.287, 0.7668, 0.9432], ["Sr", 0.004, 0.5145, 0.5796], ["O", 0.7455, 0.3673, 0.5616], ["O", 0.9282, 0.2932, 0.6742], ["O", 0.5411, 0.2607, 0.6165], ["Sr", 0.8916, 0.7569, 0.8814], ["Sr", 0.6502, 0.158, 0.5882], ["O", 0.6723, 0.4875, 0.7945], ["O", 0.6503, 0.6426, 0.7363], ["O", 0.6124, 0.7982, 0.6765], ["Sr", 0.4917, 0.4031, 0.7605], ["Sr", 0.5368, 0.2361, 0.8157], ["O", 0.0126, 0.3514, 0.7824], ["O", 0.7827, 0.698, 0.5615], ["O", 0.7906, 0.0936, 0.5623], ["Sr", 0.466, 0.2262, 0.7006], ["O", 0.6471, 0.3769, 0.9656], ["O", 0.9465, 0.9702, 0.6751], ["O", 0.2817, 0.1357, 0.6679], ["O", 0.6047, 0.1261, 0.6769], ["O", 0.5526, 0.61, 0.618], ["Sr", 0.6928, 0.0135, 0.9413], ["Sr", 0.0983, 0.0499, 0.6367], ["O", 0.2081, 0.6117, 0.6092], ["Sr", 0.4601, 0.8878, 0.7008], ["O", 0.328, 0.1204, 0.7821], ["Sr", 0.121, 0.8875, 0.6904], ["Sr", 0.561, 0.6241, 0.8175], ["Sr", 0.3212, 0.4905, 0.5887], ["O", 0.0501, 0.5, 0.9621], ["Sr", 0.4655, 0.5567, 0.7018], ["Sr", 0.6586, 0.4896, 0.5899], ["Sr", 0.7549, 0.7126, 0.6528], ["O", 0.6621, 0.1511, 0.7914], ["Sr", 0.8391, 0.4121, 0.7715], ["Sr", 0.4144, 0.3705, 0.6433], ["O", 0.3596, 0.3337, 0.9757], ["Sr", 0.5037, 0.7429, 0.757], ["O", 0.9787, 0.4907, 0.7291], ["Sr", 0.4219, 0.0393, 0.6434], ["Sr", 0.8499, 0.5632, 0.8302], ["O", 0.7216, 0.817, 0.9636], ["Sr", 0.5963, 0.4525, 0.8816], ["Sr", 0.9852, 0.8245, 0.5868], ["O", 0.4473, 0.4062, 0.5613], ["O", 0.0231, 0.9593, 0.9041], ["Sr", 0.1532, 0.7338, 0.7474], ["O", 0.0785, 0.0334, 0.5608], ["O", 0.3728, 0.5193, 0.779], ["O", 0.4257, 0.2298, 0.898], ["O", 0.6806, 0.1932, 0.9187], ["O", 0.4591, 0.0448, 0.5607], ["O", 0.1187, 0.7497, 0.5606], ["Sr", 0.1199, 0.2301, 0.6883], ["O", 0.0513, 0.0761, 0.9675], ["O", 0.6982, 0.843, 0.7908], ["Sr", 0.1073, 0.3007, 0.9538], ["Sr", 0.2156, 0.5644, 0.8019], ["O", 0.408, 0.9983, 0.8411], ["O", 0.3484, 0.8996, 0.9032], ["O", 0.1441, 0.836, 0.9636], ["O", 0.2916, 0.4706, 0.6693], ["Sr", 0.1202, 0.5453, 0.6886], ["Sr", 0.591, 0.5727, 0.9495], ["O", 0.8597, 0.2, 0.9644], ["O", 0.2052, 0.9333, 0.6138], ["Sr", 0.1752, 0.0794, 0.7453], ["Sr", 0.6564, 0.8239, 0.59], ["O", 0.1183, 0.3752, 0.5608], ["O", 0.3147, 0.6494, 0.7232], ["O", 0.348, 0.819, 0.7816], ["O", 0.7551, 0.5931, 0.9173], ["O", 0.6449, 0.3143, 0.7356], ["Sr", 0.4914, 0.0667, 0.7574], ["Sr", 0.8116, 0.9026, 0.7151], ["Sr", 0.3311, 0.1619, 0.5837], ["Sr", 0.0949, 0.7011, 0.6359], ["Sr", 0.0017, 0.1588, 0.5857], ["Sr", 0.9643, 0.8679, 0.9444], ["O", 0.3849, 0.6313, 0.965], ["O", 0.0731, 0.7638, 0.8522], ["Sr", 0.1606, 0.4009, 0.7465], ["Sr", 0.2872, 0.7691, 0.8644], ["Sr", 0.3325, 0.831, 0.5863], ["O", 0.8782, 0.5657, 0.613], ["Sr", 0.4102, 0.6929, 0.6439], ["O", 0.4896, 0.9823, 0.9634], ["O", 0.6485, 0.9853, 0.7352], ["O", 0.9447, 0.6396, 0.6738]]}, "structure_after_r2scan": {"lattice_angstrom": [[9.567, 5.524, 0.0], [-9.567, 5.524, 0.0], [0.0, 0.0, 53.245]], "sites_fractional": [["Ga", 0.9992, 0.4996, 0.5197], ["Ga", 0.1543, 0.8187, 0.5287], ["Ga", 0.0112, 0.0034, 0.5285], ["Ga", 0.1595, 0.3426, 0.5291], ["Ga", 0.3471, 0.6712, 0.5293], ["Ga", 0.3326, 0.1679, 0.521], ["Ga", 0.4882, 0.4845, 0.5299], ["Ga", 0.6638, 0.8312, 0.5221], ["Ga", 0.4932, 0.0089, 0.5288], ["Ga", 0.6781, 0.3374, 0.5296], ["Ga", 0.8232, 0.6724, 0.5293], ["Ga", 0.822, 0.1545, 0.5296], ["N", 0.1743, 0.6639, 0.5148], ["N", 0.3196, 0.992, 0.5148], ["N", 0.1682, 0.1776, 0.5149], ["N", 0.3316, 0.4993, 0.5157], ["N", 0.5022, 0.8447, 0.515], ["N", 0.5072, 0.3305, 0.5149], ["N", 0.6519, 0.6574, 0.5149], ["N", 0.8379, 0.9966, 0.5155], ["N", 0.6648, 0.1667, 0.5156], ["N", 0.8348, 0.5099, 0.515], ["N", 0.9957, 0.831, 0.5155], ["N", 0.9868, 0.3245, 0.5145], ["Ga", 0.1703, 0.6686, 0.478], ["Ga", 0.3316, 0.9974, 0.4781], ["Ga", 0.1653, 0.1684, 0.4781], ["Ga", 0.3334, 0.5, 0.4793], ["Ga", 0.499, 0.8351, 0.4782], ["Ga", 0.5031, 0.3351, 0.4782], ["Ga", 0.6645, 0.6639, 0.4782], ["Ga", 0.8354, 0.001, 0.4785], ["Ga", 0.6666, 0.1669, 0.4792], ["Ga", 0.8311, 0.5014, 0.4781], ["Ga", 0.9993, 0.8328, 0.4791], ["Ga", 0.9983, 0.3298, 0.4779], ["N", 0.0, 0.5, 0.4662], ["N", 0.1667, 0.8333, 0.4662], ["N", 0.0, 0.0, 0.4662], ["N", 0.1667, 0.3333, 0.4662], ["N", 0.3333, 0.6667, 0.4662], ["N", 0.3333, 0.1667, 0.4662], ["N", 0.5, 0.5, 0.4662], ["N", 0.6667, 0.8333, 0.4662], ["N", 0.5, 0.0, 0.4662], ["N", 0.6667, 0.3333, 0.4662], ["N", 0.8333, 0.6667, 0.4662], ["N", 0.8333, 0.1667, 0.4662], ["Ga", 0.0, 0.5, 0.4294], ["Ga", 0.1667, 0.8333, 0.4294], ["Ga", 0.0, 0.0, 0.4294], ["Ga", 0.1667, 0.3333, 0.4294], ["Ga", 0.3333, 0.6667, 0.4294], ["Ga", 0.3333, 0.1667, 0.4294], ["Ga", 0.5, 0.5, 0.4294], ["Ga", 0.6667, 0.8333, 0.4294], ["Ga", 0.5, 0.0, 0.4294], ["Ga", 0.6667, 0.3333, 0.4294], ["Ga", 0.8333, 0.6667, 0.4294], ["Ga", 0.8333, 0.1667, 0.4294], ["N", 0.1667, 0.6667, 0.4174], ["N", 0.3333, 1.0, 0.4174], ["N", 0.1667, 0.1667, 0.4174], ["N", 0.3333, 0.5, 0.4174], ["N", 0.5, 0.8333, 0.4174], ["N", 0.5, 0.3333, 0.4174], ["N", 0.6667, 0.6667, 0.4174], ["N", 0.8333, 1.0, 0.4174], ["N", 0.6667, 0.1667, 0.4174], ["N", 0.8333, 0.5, 0.4174], ["N", 0.0, 0.8333, 0.4174], ["N", 1.0, 0.3333, 0.4174], ["Ga", 0.1667, 0.6667, 0.3806], ["Ga", 0.3333, 1.0, 0.3806], ["Ga", 0.1667, 0.1667, 0.3806], ["Ga", 0.3333, 0.5, 0.3806], ["Ga", 0.5, 0.8333, 0.3806], ["Ga", 0.5, 0.3333, 0.3806], ["Ga", 0.6667, 0.6667, 0.3806], ["Ga", 0.8333, 1.0, 0.3806], ["Ga", 0.6667, 0.1667, 0.3806], ["Ga", 0.8333, 0.5, 0.3806], ["Ga", 0.0, 0.8333, 0.3806], ["Ga", 1.0, 0.3333, 0.3806], ["N", 0.0, 0.5, 0.3686], ["N", 0.1667, 0.8333, 0.3686], ["N", 0.0, 0.0, 0.3686], ["N", 0.1667, 0.3333, 0.3686], ["N", 0.3333, 0.6667, 0.3686], ["N", 0.3333, 0.1667, 0.3686], ["N", 0.5, 0.5, 0.3686], ["N", 0.6667, 0.8333, 0.3686], ["N", 0.5, 0.0, 0.3686], ["N", 0.6667, 0.3333, 0.3686], ["N", 0.8333, 0.6667, 0.3686], ["N", 0.8333, 0.1667, 0.3686], ["Ga", 0.0, 0.5, 0.3318], ["Ga", 0.1667, 0.8333, 0.3318], ["Ga", 0.0, 0.0, 0.3318], ["Ga", 0.1667, 0.3333, 0.3318], ["Ga", 0.3333, 0.6667, 0.3318], ["Ga", 0.3333, 0.1667, 0.3318], ["Ga", 0.5, 0.5, 0.3318], ["Ga", 0.6667, 0.8333, 0.3318], ["Ga", 0.5, 0.0, 0.3318], ["Ga", 0.6667, 0.3333, 0.3318], ["Ga", 0.8333, 0.6667, 0.3318], ["Ga", 0.8333, 0.1667, 0.3318], ["N", 0.1667, 0.6667, 0.3198], ["N", 0.3333, 1.0, 0.3198], ["N", 0.1667, 0.1667, 0.3198], ["N", 0.3333, 0.5, 0.3198], ["N", 0.5, 0.8333, 0.3198], ["N", 0.5, 0.3333, 0.3198], ["N", 0.6667, 0.6667, 0.3198], ["N", 0.8333, 1.0, 0.3198], ["N", 0.6667, 0.1667, 0.3198], ["N", 0.8333, 0.5, 0.3198], ["N", 0.0, 0.8333, 0.3198], ["N", 1.0, 0.3333, 0.3198], ["H", 0.3333, 1.0, 0.3007], ["H", 0.1667, 0.1667, 0.3007], ["H", 0.3333, 0.5, 0.3007], ["H", 0.5, 0.8333, 0.3007], ["H", 0.6667, 0.6667, 0.3007], ["H", 0.6667, 0.1667, 0.3007], ["H", 0.8333, 0.5, 0.3007], ["H", 0.0, 0.8333, 0.3007], ["H", 1.0, 0.3333, 0.3007], ["Ga", 0.0192, 0.5037, 0.995], ["Ga", 0.1637, 0.8371, 0.9975], ["Ga", 0.0013, 0.0107, 0.0002], ["Ga", 0.1838, 0.3338, 0.0042], ["Ga", 0.3478, 0.6681, 0.9972], ["Ga", 0.3317, 0.1812, 0.0016], ["Ga", 0.4796, 0.4768, 0.0033], ["Ga", 0.6727, 0.8326, 0.9971], ["Ga", 0.4985, 0.9996, 0.9979], ["Ga", 0.6646, 0.3371, 0.9983], ["Ga", 0.8334, 0.6632, 0.0059], ["Ga", 0.8356, 0.1703, 0.9981], ["N", 0.1771, 0.6734, 0.0096], ["N", 0.3316, 0.0067, 0.0101], ["N", 0.1654, 0.1633, 0.0156], ["N", 0.3352, 0.507, 0.0148], ["N", 0.5081, 0.837, 0.0109], ["N", 0.5045, 0.3297, 0.0149], ["N", 0.6581, 0.6545, 0.0105], ["N", 0.8307, 0.0011, 0.0118], ["N", 0.6673, 0.1704, 0.0105], ["N", 0.8439, 0.4992, 0.0102], ["N", 0.9964, 0.8365, 0.0118], ["N", 0.0105, 0.3352, 0.0106], ["Ga", 0.1686, 0.6673, 0.0468], ["Ga", 0.3335, 0.001, 0.0475], ["Ga", 0.1664, 0.1658, 0.0508], ["Ga", 0.3331, 0.5021, 0.0504], ["Ga", 0.501, 0.8338, 0.0475], ["Ga", 0.5009, 0.3321, 0.0503], ["Ga", 0.664, 0.6662, 0.0487], ["Ga", 0.8324, 0.0005, 0.0481], ["Ga", 0.6661, 0.1665, 0.0474], ["Ga", 0.835, 0.4972, 0.0482], ["Ga", 0.0021, 0.8361, 0.0489], ["Ga", 0.0005, 0.3336, 0.0479], ["N", 0.0, 0.5, 0.0608], ["N", 0.1667, 0.8333, 0.0608], ["N", 0.0, 0.0, 0.0608], ["N", 0.1667, 0.3333, 0.0608], ["N", 0.3333, 0.6667, 0.0608], ["N", 0.3333, 0.1667, 0.0608], ["N", 0.5, 0.5, 0.0608], ["N", 0.6667, 0.8333, 0.0608], ["N", 0.5, 0.0, 0.0608], ["N", 0.6667, 0.3333, 0.0608], ["N", 0.8333, 0.6667, 0.0608], ["N", 0.8333, 0.1667, 0.0608], ["Ga", 0.0, 0.5, 0.0976], ["Ga", 0.1667, 0.8333, 0.0976], ["Ga", 0.0, 0.0, 0.0976], ["Ga", 0.1667, 0.3333, 0.0976], ["Ga", 0.3333, 0.6667, 0.0976], ["Ga", 0.3333, 0.1667, 0.0976], ["Ga", 0.5, 0.5, 0.0976], ["Ga", 0.6667, 0.8333, 0.0976], ["Ga", 0.5, 0.0, 0.0976], ["Ga", 0.6667, 0.3333, 0.0976], ["Ga", 0.8333, 0.6667, 0.0976], ["Ga", 0.8333, 0.1667, 0.0976], ["N", 0.1667, 0.6667, 0.1096], ["N", 0.3333, 1.0, 0.1096], ["N", 0.1667, 0.1667, 0.1096], ["N", 0.3333, 0.5, 0.1096], ["N", 0.5, 0.8333, 0.1096], ["N", 0.5, 0.3333, 0.1096], ["N", 0.6667, 0.6667, 0.1096], ["N", 0.8333, 1.0, 0.1096], ["N", 0.6667, 0.1667, 0.1096], ["N", 0.8333, 0.5, 0.1096], ["N", 0.0, 0.8333, 0.1096], ["N", 1.0, 0.3333, 0.1096], ["Ga", 0.1667, 0.6667, 0.1463], ["Ga", 0.3333, 1.0, 0.1463], ["Ga", 0.1667, 0.1667, 0.1463], ["Ga", 0.3333, 0.5, 0.1463], ["Ga", 0.5, 0.8333, 0.1463], ["Ga", 0.5, 0.3333, 0.1463], ["Ga", 0.6667, 0.6667, 0.1463], ["Ga", 0.8333, 1.0, 0.1463], ["Ga", 0.6667, 0.1667, 0.1463], ["Ga", 0.8333, 0.5, 0.1463], ["Ga", 0.0, 0.8333, 0.1463], ["Ga", 1.0, 0.3333, 0.1463], ["N", 0.0, 0.5, 0.1584], ["N", 0.1667, 0.8333, 0.1584], ["N", 0.0, 0.0, 0.1584], ["N", 0.1667, 0.3333, 0.1584], ["N", 0.3333, 0.6667, 0.1584], ["N", 0.3333, 0.1667, 0.1584], ["N", 0.5, 0.5, 0.1584], ["N", 0.6667, 0.8333, 0.1584], ["N", 0.5, 0.0, 0.1584], ["N", 0.6667, 0.3333, 0.1584], ["N", 0.8333, 0.6667, 0.1584], ["N", 0.8333, 0.1667, 0.1584], ["Ga", 0.0, 0.5, 0.1951], ["Ga", 0.1667, 0.8333, 0.1951], ["Ga", 0.0, 0.0, 0.1951], ["Ga", 0.1667, 0.3333, 0.1951], ["Ga", 0.3333, 0.6667, 0.1951], ["Ga", 0.3333, 0.1667, 0.1951], ["Ga", 0.5, 0.5, 0.1951], ["Ga", 0.6667, 0.8333, 0.1951], ["Ga", 0.5, 0.0, 0.1951], ["Ga", 0.6667, 0.3333, 0.1951], ["Ga", 0.8333, 0.6667, 0.1951], ["Ga", 0.8333, 0.1667, 0.1951], ["N", 0.1667, 0.6667, 0.2071], ["N", 0.3333, 1.0, 0.2071], ["N", 0.1667, 0.1667, 0.2071], ["N", 0.3333, 0.5, 0.2071], ["N", 0.5, 0.8333, 0.2071], ["N", 0.5, 0.3333, 0.2071], ["N", 0.6667, 0.6667, 0.2071], ["N", 0.8333, 1.0, 0.2071], ["N", 0.6667, 0.1667, 0.2071], ["N", 0.8333, 0.5, 0.2071], ["N", 0.0, 0.8333, 0.2071], ["N", 1.0, 0.3333, 0.2071], ["H", 0.3333, 1.0, 0.2263], ["H", 0.1667, 0.1667, 0.2263], ["H", 0.3333, 0.5, 0.2263], ["H", 0.5, 0.8333, 0.2263], ["H", 0.6667, 0.6667, 0.2263], ["H", 0.6667, 0.1667, 0.2263], ["H", 0.8333, 0.5, 0.2263], ["H", 0.0, 0.8333, 0.2263], ["H", 1.0, 0.3333, 0.2263], ["Sr", 0.7634, 0.3961, 0.6551], ["Sr", 0.5683, 0.1502, 0.8786], ["Sr", 0.7955, 0.237, 0.7148], ["O", 0.87, 0.9408, 0.6144], ["Sr", 0.8183, 0.4147, 0.9385], ["O", 0.3774, 0.7003, 0.8352], ["Sr", 0.7984, 0.5683, 0.7146], ["Sr", 0.7528, 0.0394, 0.6568], ["O", 0.4165, 0.705, 0.5614], ["O", 0.2773, 0.8043, 0.6682], ["O", 0.5503, 0.9444, 0.6175], ["O", 0.6114, 0.474, 0.6769], ["Sr", 0.2209, 0.0382, 0.8853], ["O", 0.6999, 0.6561, 0.8528], ["Sr", 0.8186, 0.7368, 0.773], ["O", 0.0066, 0.6858, 0.7903], ["O", 0.3078, 0.9906, 0.7238], ["Sr", 0.5313, 0.9288, 0.8145], ["Sr", 0.4559, 0.1536, 0.9379], ["O", 0.2183, 0.2565, 0.6108], ["O", 0.6786, 0.3614, 0.8541], ["O", 0.9828, 0.1564, 0.7331], ["Sr", 0.206, 0.9116, 0.8094], ["Sr", 0.83, 0.1076, 0.7748], ["O", 0.9806, 0.8338, 0.7341], ["O", 0.3147, 0.3211, 0.7254], ["Sr", 0.2745, 0.7641, 0.9437], ["Sr", 0.0012, 0.514, 0.581], ["O", 0.7415, 0.3689, 0.562], ["O", 0.9257, 0.2977, 0.6752], ["O", 0.5345, 0.2629, 0.6164], ["Sr", 0.8809, 0.7913, 0.8815], ["Sr", 0.6473, 0.1599, 0.5888], ["O", 0.6692, 0.5023, 0.7962], ["O", 0.6478, 0.6535, 0.7378], ["O", 0.6075, 0.8056, 0.6775], ["Sr", 0.4885, 0.4154, 0.7616], ["Sr", 0.5357, 0.2518, 0.8164], ["O", 0.0085, 0.3619, 0.7829], ["O", 0.7805, 0.6985, 0.5614], ["O", 0.7898, 0.0981, 0.5625], ["Sr", 0.4624, 0.2352, 0.7016], ["O", 0.6335, 0.3771, 0.9661], ["O", 0.9409, 0.9743, 0.6759], ["O", 0.2771, 0.1419, 0.6688], ["O", 0.6028, 0.1359, 0.6777], ["O", 0.5473, 0.6129, 0.6188], ["Sr", 0.6752, 0.0057, 0.941], ["Sr", 0.0937, 0.0529, 0.6376], ["O", 0.2047, 0.6145, 0.61], ["Sr", 0.4569, 0.8966, 0.7018], ["O", 0.3274, 0.1336, 0.7833], ["Sr", 0.1172, 0.8937, 0.6915], ["Sr", 0.5508, 0.6351, 0.8185], ["Sr", 0.3193, 0.4929, 0.5894], ["O", 0.042, 0.4953, 0.961], ["Sr", 0.462, 0.5651, 0.703], ["Sr", 0.6553, 0.4914, 0.5907], ["Sr", 0.7505, 0.7186, 0.6544], ["O", 0.6597, 0.1642, 0.7925], ["Sr", 0.8371, 0.4239, 0.7728], ["Sr", 0.4094, 0.3756, 0.6445], ["O", 0.3349, 0.3344, 0.9781], ["Sr", 0.5, 0.7543, 0.758], ["O", 0.976, 0.4994, 0.7303], ["Sr", 0.419, 0.0448, 0.6445], ["Sr", 0.8464, 0.5824, 0.8316], ["O", 0.715, 0.8182, 0.9641], ["Sr", 0.5984, 0.468, 0.8829], ["Sr", 0.9814, 0.8244, 0.5873], ["O", 0.445, 0.408, 0.5614], ["O", 0.0139, 0.9937, 0.9066], ["Sr", 0.151, 0.7444, 0.7484], ["O", 0.0764, 0.0328, 0.5609], ["O", 0.3688, 0.5326, 0.7805], ["O", 0.4249, 0.2439, 0.8983], ["O", 0.6742, 0.1949, 0.9189], ["O", 0.4577, 0.0446, 0.5609], ["O", 0.1151, 0.7484, 0.5608], ["Sr", 0.1164, 0.2366, 0.6894], ["O", 0.0397, 0.0703, 0.9682], ["O", 0.693, 0.8536, 0.792], ["Sr", 0.0718, 0.2691, 0.949], ["Sr", 0.2072, 0.5782, 0.8024], ["O", 0.4054, 0.0154, 0.8422], ["O", 0.3394, 0.9182, 0.9055], ["O", 0.1306, 0.8309, 0.9642], ["O", 0.2877, 0.4766, 0.6706], ["Sr", 0.1171, 0.5527, 0.6898], ["Sr", 0.5755, 0.5791, 0.9498], ["O", 0.8428, 0.191, 0.9642], ["O", 0.2006, 0.9355, 0.6143], ["Sr", 0.1728, 0.0893, 0.7463], ["Sr", 0.6522, 0.8268, 0.5914], ["O", 0.1182, 0.3756, 0.561], ["O", 0.3112, 0.6595, 0.7244], ["O", 0.3455, 0.8346, 0.7826], ["O", 0.7524, 0.6148, 0.9184], ["O", 0.6425, 0.3256, 0.7368], ["Sr", 0.4899, 0.0797, 0.7582], ["Sr", 0.8091, 0.911, 0.7166], ["Sr", 0.329, 0.1636, 0.585], ["Sr", 0.0914, 0.7045, 0.6369], ["Sr", 0.9999, 0.1585, 0.5858], ["Sr", 0.9511, 0.8645, 0.9444], ["O", 0.3887, 0.6459, 0.9647], ["O", 0.0683, 0.7978, 0.8553], ["Sr", 0.1569, 0.4099, 0.7475], ["Sr", 0.2811, 0.7923, 0.8652], ["Sr", 0.3291, 0.8329, 0.587], ["O", 0.8766, 0.5693, 0.6132], ["Sr", 0.4057, 0.6976, 0.6452], ["O", 0.4788, 0.9802, 0.9639], ["O", 0.6475, 0.9973, 0.7363], ["O", 0.9405, 0.6425, 0.6747]]}, "definitions": "The barrier for holes is the channel's valence edge less the insulator's, and that for electrons is the insulator's conduction edge less the channel's. By our own rule, the glass's valence edge passes over one filled level for every 20 anions, which in oxides usually puts it 0.2 to 0.7 eV under the highest, and with nitrogen can put it further. Its conduction edge passes over up to as many empty levels that are spread over fewer than ten atoms.", "run_times": ["r²SCAN and HSE06 on the channel's crystal (4 atoms): 11 s on 16 vCPUs (Intel Xeon).", "melt, quench and vibrations of the glass with PET-MAD, 6 runs (100 atoms): 852 to 1,405 s each on 4 vCPUs (AMD EPYC, Intel Xeon).", "r²SCAN relaxation of the glass in the DFT code, 6 runs (100 atoms): 129 to 1,080 s each on 16 vCPUs (AMD EPYC, Intel Xeon).", "levels of the glass in the DFT code, once with HSE06 and twice with dielectric-dependent PBE0, 6 runs (100 atoms): 289 to 394 s each on 16 vCPUs (AMD EPYC, Intel Xeon).", "melt and quench of the insulator on the channel with PET-MAD, 10 runs (283 atoms): 1,301 to 3,777 s each on 16 vCPUs (AMD EPYC).", "r²SCAN relaxation of the stack in the DFT code, 10 runs (373 atoms): 446 to 1,446 s each on 16 vCPUs (AMD EPYC, Intel Xeon)."]}